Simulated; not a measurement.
{"material": "AlN with Hf on 6.25% of the cation sites and compensating vacancies on 2.08% of the cation sites, as a (0001) film at -2% biaxial strain", "series": ["AlN with 3 Hf on cation sites and 1 cation vacancy, in a cell of 48 formula units, as a film: the strain changes", "AlN with 3 X on cation sites and 1 cation vacancy, in a cell of 48 formula units, as a film at -2% strain: the element X changes"], "method": "Plane-wave PAW DFT in our DFT code, with static nuclei, in a neutral periodic cell of 48 formula units, Al44Hf3N48. Structures were searched with the learned potential PET-MAD, which also proposed the steps, and relaxed on r²SCAN+rVV10's forces at the k-point (¼, ¼, ¼). Values in r²SCAN, PBEsol and LDA are each relaxed again in that functional, on its own lattice, and HSE06's are single points on the r²SCAN+rVV10 structures. Energies, gaps and charges are taken on four k-points that include Γ, after a search for lower electronic states, which also tries spin in the main method, and in the others if the gap is narrow. A gap is between the last filled and the first empty level there, a defect's included. The smooth cutoff is centred at 570 eV, or 510 eV in HSE06. The film is a bulk cell with no surfaces, whose plane is held at this strain from the same composition's stress-free wurtzite phase (positive is tensile). Its height is free. The cations are in one fixed quasi-random arrangement. Coordinations are Hoppe's effective ones, with their weighted bond lengths. The dopants' and vacancies' sites aren't searched again in the reversed state, so it can differ in energy. Uniform reversal is a climbing elastic band on which the columns of atoms along c are held in step. The atoms are otherwise free. A barrier is its top over the starting state. That top wasn't tested for a second unstable direction, so a lower way may lie beside it. The polarisation is half the charge that a reversal moves along c, by Berry phases. Those phases, and the images' and the reversed state's energies, are at (¼, ¼, ¼). The steepest slope is the field along c at which the band's own path would run downhill throughout. Nothing is relaxed in a field, so it only estimates the intrinsic coercive field. Real films switch by nuclei and moving walls, at lower fields. The free path holds no atoms, and its barrier depends on the cell's size. It was searched with PET-MAD, on which its way between the saddles rests. The other methods have only the saddle that is highest in the main one.", "known_errors": ["The checks against measurements give mean differences, for r²SCAN+rVV10 unless another method is named. Our marks were set beforehand. A value's is in brackets, and changes between compositions or stresses have to be within 50% of their size, with 80% going the right way.", "The polarisation, against the remanent one of AlScN, AlBN, AlYN, AlGdN, GaScN and ZnMgO films: 7% off on 15 values (mark 10%); the changes are 37% off; 6 of 6 go the right way. This met our marks.", "The steepest slope of a uniform reversal's energy against its polarisation, in stress-free cells, against alloy films' coercive fields: 4.0 times as large on 9 values (mark 50%). This missed our marks. In clamped AlScN it's 6 times. Films switch by nuclei and moving walls.", "That slope's relative changes, against those of coercive fields: the changes are 39% off; 12 of 14 go the right way. This met our marks.", "Barriers have no measured values. Other dopants weren't checked, nor the effects of vacancies.", "VASP's r²SCAN+rVV10 differs by 1% on 6 barriers (of 228 meV per formula unit on average).", "In undoped crystals, on 24 barriers (of 409 meV per formula unit on average), the differences from the RPA are 3% for r²SCAN+rVV10, 4% for r²SCAN, 8% for PBEsol, 4% for LDA and 2% for HSE06.", "The free path is searched twice, the second time harder, and the lower sound one is kept. ", "Our DFT code warns that the Berry phases' mesh is coarse, but 2×2×4 k-points changed 7 polarisations by 0.2% at most.", "Another quasi-random arrangement of the dopants changed 12 uniform barriers by 4% on average, and 19 meV per formula unit at most."], "starting_state": {"r²SCAN+rVV10": {"a_A": 3.076, "c_A": 5.058, "c_over_a": 1.645, "mean_u": 0.3797, "least_and_most_buckling_of_a_column_A": [0.12, 0.68], "volume_per_cation_site_A3": 20.72, "by_element": {"Al": {"coordination": 4.0, "bond_A": 1.874, "bader_charge_e": 2.5}, "Hf": {"coordination": 4.1, "bond_A": 2.032, "bader_charge_e": 2.33}, "N": {"coordination": 3.9, "bond_A": 1.88, "bader_charge_e": -2.44}}, "mean_stress_in_the_plane_GPa": -9.4}, "gap_eV": {"r²SCAN+rVV10": 3.16, "HSE06": 3.96}}, "uniform_reversal": {"by the layered hexagonal structure": {"motion": "Each buckled layer flattens, and buckles the other way.", "barrier_meV_per_formula_unit": {"r²SCAN+rVV10": 499.7, "r²SCAN": 501.4, "PBEsol": 461.2, "LDA": 474.6, "HSE06": 495.6}, "polarisation_uC_per_cm2": {"r²SCAN+rVV10": 138.1, "r²SCAN": 137.8, "PBEsol": 137.2, "LDA": 139.5}, "steepest_slope_as_a_field_there_and_back_MV_per_cm": {"r²SCAN+rVV10": [39.4, 39.3], "r²SCAN": [39.5, 39.5], "PBEsol": [36.3, 36.2], "LDA": [37.6, 37.6]}, "reversed_state's_energy_meV_per_formula_unit": {"r²SCAN+rVV10": 3.3, "r²SCAN": 3.3, "PBEsol": 3.1, "LDA": 3.2}, "r²SCAN+rVV10": {"anions'_mean_travel_against_the_cations_A": 1.225, "effective_charge_of_an_anion_over_that_travel_e": -2.92, "images": {"charge_switched_uC_per_cm2": [0.0, 6.7, 19.3, 40.7, 68.6, 101.5, 138.3, 174.6, 206.2, 234.0, 256.0, 269.3, 276.2], "energy_meV_per_formula_unit": [0.0, 19.7, 77.3, 180.1, 317.5, 445.4, 499.7, 446.9, 326.4, 190.4, 84.0, 23.8, 3.3], "largest_force_left_eV_per_A": 0.04}}, "top": {"r²SCAN+rVV10": {"a_A": 3.076, "c_A": 4.62, "c_over_a": 1.502, "mean_u": 0.4998, "least_and_most_buckling_of_a_column_A": [0.0, 0.01], "volume_per_cation_site_A3": 18.92, "by_element": {"Al": {"coordination": 3.3, "bond_A": 1.784, "bader_charge_e": 2.52}, "Hf": {"coordination": 4.2, "bond_A": 1.988, "bader_charge_e": 2.33}, "N": {"coordination": 3.2, "bond_A": 1.791, "bader_charge_e": -2.46}}, "mean_stress_in_the_plane_GPa": -42.9}, "gap_eV": {"r²SCAN+rVV10": 3.22, "HSE06": 3.94}}}}, "lowest_free_path_found": {"search": "PET-MAD relaxed 10 paths, towards 1 reversed state. The one that was kept, by its r²SCAN+rVV10 top, began as the route by the layered hexagonal structure, taken by single columns. It has 22 high summits in PET-MAD, of which r²SCAN+rVV10 refined 1.", "barrier_meV_per_formula_unit": {"r²SCAN+rVV10": 83.3, "r²SCAN": 79.1, "PBEsol": 81.9, "LDA": 85.7, "HSE06": 79.5}, "r²SCAN+rVV10": {"barrier_eV_per_cell": 4.0, "barrier_over_the_lowest_uniform_one": 0.17, "columns_at_the_top": {"under a fifth of the way": 16, "on their way": 2, "over four fifths of the way": 6}}, "top": {"r²SCAN+rVV10": {"a_A": 3.076, "c_A": 5.168, "c_over_a": 1.68, "mean_u": 0.4494, "least_and_most_buckling_of_a_column_A": [-0.74, 0.73], "volume_per_cation_site_A3": 21.17, "by_element": {"Al": {"coordination": 3.9, "bond_A": 1.868, "bader_charge_e": 2.5}, "Hf": {"coordination": 4.2, "bond_A": 2.031, "bader_charge_e": 2.34}, "N": {"coordination": 3.8, "bond_A": 1.874, "bader_charge_e": -2.44}}, "mean_stress_in_the_plane_GPa": -9.4}, "gap_eV": {"r²SCAN+rVV10": 2.98, "HSE06": 3.74}}}, "changes": {"from": "AlN with Hf on 6.25% of the cation sites and compensating vacancies on 2.08% of the cation sites, as a (0001) film at 0% biaxial strain", "the barrier to uniform reversal by the layered hexagonal structure, in meV per formula unit": {"r²SCAN+rVV10": 146.9, "r²SCAN": 143.1, "PBEsol": 144.4, "LDA": 151.4, "HSE06": 144.6, "methods_agree_on_the_sign": "yes"}, "the barrier on the lowest free path found, in meV per formula unit": {"r²SCAN+rVV10": 2.7, "r²SCAN": 1.9, "PBEsol": 3.4, "LDA": 4.0, "HSE06": 1.8, "methods_agree_on_the_sign": "too close to tell"}, "the polarisation that reverses by the layered hexagonal structure, in μC/cm²": {"r²SCAN+rVV10": 9.8, "r²SCAN": 9.6, "PBEsol": 10.1, "LDA": 10.4, "methods_agree_on_the_sign": "yes"}}, "r²SCAN+rVV10_structure_at_the_top_by_the_layered_hexagonal_structure": {"cell_A": [[9.227, 0.0, 0.0], [0.0, 10.654, 0.0], [0.0, 0.0, 9.24]], "fractional_positions": {"Al": "0.9970 0.0000 0.9692; 0.1655 0.2532 0.9758; 0.0024 0.1668 0.2162; 0.1647 0.4201 0.2187; 0.9956 0.9998 0.4691; 0.1651 0.2555 0.4623; 0.0027 0.1682 0.7220; 0.1615 0.4167 0.7197; 0.9983 0.5012 0.9681; 0.1631 0.7467 0.9660; 0.9986 0.6673 0.2188; 0.1637 0.9128 0.2057; 0.9968 0.5004 0.4708; 0.1619 0.7436 0.4734; 0.9969 0.6645 0.7205; 0.1623 0.9159 0.7324; 0.3336 0.9979 0.9697; 0.5032 0.2512 0.9820; 0.3311 0.1677 0.2054; 0.5012 0.4166 0.2189; 0.5053 0.2540 0.4543; 0.3300 0.1641 0.7337; 0.3332 0.5040 0.9813; 0.5066 0.7435 0.9289; 0.3323 0.6710 0.2185; 0.5010 0.9178 0.2023; 0.3333 0.5047 0.4574; 0.5103 0.7414 0.5170; 0.3270 0.6726 0.7225; 0.5019 0.9166 0.7340; 0.6698 0.9986 0.9645; 0.8342 0.2505 0.9715; 0.6695 0.1655 0.2149; 0.8347 0.4136 0.2183; 0.6709 0.9983 0.4733; 0.8343 0.2485 0.4667; 0.6711 0.1631 0.7227; 0.8369 0.4133 0.7206; 0.6720 0.5080 0.9360; 0.8252 0.7466 0.9263; 0.8355 0.9190 0.2181; 0.6741 0.5068 0.5031; 0.8259 0.7475 0.5129; 0.8360 0.9176 0.7206", "Hf": "0.3352 0.9977 0.4676; 0.4951 0.4163 0.7187; 0.6673 0.6682 0.2206", "N": "0.0018 0.0022 0.2153; 0.1671 0.2527 0.2152; 0.0032 0.1666 0.4684; 0.1662 0.4209 0.4608; 0.0017 0.0036 0.7229; 0.1690 0.2519 0.7229; 0.0012 0.1674 0.9697; 0.1674 0.4193 0.9776; 0.9974 0.5011 0.2182; 0.1647 0.7473 0.2155; 0.9940 0.6651 0.4769; 0.1530 0.9082 0.4659; 0.9995 0.4980 0.7208; 0.1608 0.7523 0.7238; 0.9947 0.6668 0.9623; 0.1663 0.9163 0.9719; 0.3320 0.0007 0.2205; 0.4993 0.2495 0.2141; 0.3349 0.1815 0.4654; 0.5028 0.4207 0.4765; 0.3302 0.9985 0.7161; 0.5005 0.2334 0.7224; 0.3336 0.1662 0.9734; 0.5009 0.4190 0.9610; 0.3356 0.5019 0.2203; 0.4864 0.7594 0.2204; 0.3355 0.6705 0.4740; 0.5145 0.9058 0.4752; 0.3153 0.5092 0.7185; 0.4971 0.7498 0.7237; 0.3344 0.6692 0.9666; 0.5002 0.9151 0.9604; 0.6668 0.9995 0.2142; 0.8363 0.2478 0.2195; 0.6667 0.1651 0.4629; 0.8330 0.4140 0.4741; 0.6683 0.9993 0.7235; 0.8347 0.2469 0.7186; 0.6680 0.1661 0.9746; 0.8326 0.4160 0.9648; 0.6679 0.4846 0.2190; 0.8470 0.7592 0.2198; 0.6686 0.6654 0.4544; 0.8338 0.9147 0.4756; 0.6782 0.5064 0.7202; 0.8328 0.7517 0.7193; 0.6666 0.6673 0.9869; 0.8339 0.9137 0.9630"}}, "run_times": ["one route's r²SCAN+rVV10 relaxations and elastic bands in our DFT code, with starts and steps from PET-MAD (95 atoms): 622 s on 8 vCPUs (AMD EPYC 9755).", "a search for paths with PET-MAD, and its r²SCAN+rVV10 saddles in our DFT code, 2 runs (95 atoms): 2,664 to 4,870 s each on 16 vCPUs (AMD EPYC 9755, Intel Xeon 6975P-C).", "r²SCAN+rVV10 single points in our DFT code, with a search for lower electronic states and Bader charges (95 atoms): 460 s on 8 vCPUs (AMD EPYC 9755).", "the phases, bands and saddle relaxed again in r²SCAN, in our DFT code, with steps from PET-MAD (95 atoms): 625 s on 8 vCPUs (AMD EPYC 9755).", "r²SCAN single points in our DFT code, with a search for lower electronic states (95 atoms): 223 s on 8 vCPUs (AMD EPYC 9755).", "the phases, bands and saddle relaxed again in PBEsol, in our DFT code, with steps from PET-MAD (95 atoms): 307 s on 8 vCPUs (AMD EPYC 9755).", "PBEsol single points in our DFT code, with a search for lower electronic states (95 atoms): 66 s on 8 vCPUs (AMD EPYC 9755).", "the phases, bands and saddle relaxed again in LDA, in our DFT code, with steps from PET-MAD (95 atoms): 396 s on 8 vCPUs (AMD EPYC 9755).", "LDA single points in our DFT code, with a search for lower electronic states (95 atoms): 49 s on 8 vCPUs (AMD EPYC 9755).", "HSE06 single points in our DFT code, with a search for lower electronic states (95 atoms): 24 s on one H100.", "r²SCAN+rVV10 single points in our DFT code, with a search for lower electronic states and Berry phases (95 atoms): 393 s on 8 vCPUs (AMD EPYC 9755).", "r²SCAN single points in our DFT code, with a search for lower electronic states and Berry phases (95 atoms): 437 s on 8 vCPUs (AMD EPYC 9755).", "PBEsol single points in our DFT code, with a search for lower electronic states and Berry phases (95 atoms): 74 s on 8 vCPUs (AMD EPYC 9755).", "LDA single points in our DFT code, with a search for lower electronic states and Berry phases (95 atoms): 106 s on 8 vCPUs (AMD EPYC 9755)."]}